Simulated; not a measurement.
{"formula": "Tl2LaCeS4", "space_group": "P2/m", "property": "relaxed structure and formation energy", "method": {"name": "r²SCAN+rVV10", "program": "our DFT code"}, "notes": ["A learned potential took the relaxation's first steps, and DFT finished it. No distortion of lower symmetry was looked for, except any that an order of spins or orbitals brings, so the crystal may be unstable against one.", "The values with spin–orbit coupling rest on a further run, with no atom moved and the spins started along c. All the others leave it out. In our tests on six compounds, our DFT code and VASP differed by 0.01 eV per atom on average in the coupling's effect on the formation energy.", "The hull is built from a list of measured and predicted phases of these elements, in the same method. Most of those were relaxed by a learned potential and then loosely by DFT, which in a few left the potential's cell as it was.", "Without spin–orbit coupling, which lowers free atoms of Tl, Pb, Bi and Po, the cohesive energy is too high.", "A label such as Tl1 counts that element's sites, in the structure's order.", "Our list of phases has no other structure of this formula, so none was compared.", "r²SCAN leaves the 4f electron of trivalent Ce at the Fermi level, which can make an insulator a metal. A partly filled 4f shell has several states in r²SCAN, and a calculation can end in one that is up to 0.1 eV per atom above the lowest.", "r²SCAN+rVV10 can choose the wrong magnetic order, or give one to a crystal that really has none.", "The moment on Ce is the spin alone, without the orbital moment, which opposes the spin and is usually larger."], "caution": "Some of these results are doubtful; see the notes after them.", "values": {"formation_energy_eV_per_atom": -1.706, "energy_above_hull_meV_per_atom": 5, "cohesive_energy_eV_per_atom": 4.9, "band_gap_eV": 0.84, "gap_is_direct": false, "least_direct_gap_eV": 0.85, "density_g_per_cm3": 5.95, "volume_Å3_per_atom": 28.49, "magnetic_order": "ferromagnetic", "kind_of_order_is_decided_in_this_method": false, "net_moment_μB_per_formula_unit": 1.0, "formation_energy_with_spin_orbit_eV_per_atom": -1.666, "band_gap_with_spin_orbit_eV": 0.75, "dimensions_of_bonding": 3, "is_polar": false, "nearest_neighbours_Å": {"Ce–S": 2.86, "La–S": 2.89, "Tl–S": 3.24}, "neighbours": {"Tl1": "6 S at 3.27 Å [TlS₆ octahedron, angles 81 to 99°]", "Tl2": "6 S (2 at 3.24 and 4 at 3.25 Å) [TlS₆ octahedron, angles 80 to 100°]", "La": "6 S at 2.89 Å [LaS₆ octahedron, angles 85 to 95°]", "Ce": "6 S (2 at 2.86 and 4 at 2.87 Å) [CeS₆ octahedron, angles 85 to 95°]", "S1": "1 Ce at 2.86 Å, 2 La at 2.89 Å and 3 Tl (2 at 3.25 and 1 at 3.27 Å)", "S2": "2 Ce at 2.87 Å, 1 La at 2.89 Å and 3 Tl (1 at 3.24 and 2 at 3.27 Å)"}, "lowest_mixture_of_other_formulas": [{"formula": "TlCeS2", "space_group": "R-3m", "share_of_atoms": 0.5, "formation_energy_eV_per_atom": -1.677, "structure_is_by_analogy": true}, {"formula": "TlLa5S8", "space_group": "I-4", "share_of_atoms": 0.35, "formation_energy_eV_per_atom": -2.313, "structure_is_from": "the Materials Project"}, {"formula": "Tl2S", "space_group": "P3", "share_of_atoms": 0.15, "formation_energy_eV_per_atom": -0.418, "structure_is_from": "the Materials Project"}], "energy_above_that_mixture_meV_per_atom": 5}, "structure": {"cell": {"a": 7.32, "b": 4.226, "c": 7.761, "beta": 108.33}, "sites": [["Tl", "1a", 0, 0, 0], ["Tl", "1e", 0.5, 0.5, 0], ["La", "1f", 0, 0.5, 0.5], ["Ce", "1g", 0.5, 0, 0.5], ["S", "2m", 0.2387, 0, 0.7079], ["S", "2n", 0.267, 0.5, 0.293]], "relaxed_in": "r²SCAN+rVV10", "before_relaxation": {"source": "a calculated one from the Alexandria database", "space_group": "P2/m", "cell": {"a": 7.357, "b": 4.248, "c": 7.842, "beta": 108.19}, "sites": [["Tl", "1a", 0, 0, 0], ["Tl", "1e", 0.5, 0.5, 0], ["La", "1f", 0, 0.5, 0.5], ["Ce", "1g", 0.5, 0, 0.5], ["S", "2m", 0.2385, 0, 0.7036], ["S", "2n", 0.2701, 0.5, 0.2976]]}}, "notes_on_the_results": {"notes": ["Another state ties with parallel spins, which are shown by convention.", "The lowest orders that were compared lie within 1 meV per magnetic atom of each other, so in this method the crystal would order only below about 10 K, if at all, unless other pairs of spins couple more strongly.", "Through its 6 S, Tl1 shares edges with 6 Tl, 4 La and 2 Ce, and corners with 6 Ce. Through its 6 S, Tl2 shares edges with 6 Tl, 2 La and 4 Ce, and corners with 6 La. Through its 6 S, La shares edges with 6 Tl, 2 La and 4 Ce, and corners with 6 Tl. Through its 6 S, Ce shares edges with 6 Tl, 4 La and 2 Ce, and corners with 6 Tl.", "The formation energy is relative to hcp Tl, double hcp La, fcc Ce and orthorhombic S₈.", "The magnetic order is undecided, since the lowest states are too close to rank with confidence.", "The band gap is indirect, from the zone-boundary point k = (0.5, 0.5, 0) to the zone-boundary point k = (0, 0.5, 0.5). Both edges of the gap belong to the majority spin. The least direct gap within one spin lies at the zone-boundary point k = (0, 0.5, 0.5). Here k is in the reciprocal axes of the conventional cell.", "Beside the open 4f shell of trivalent Ce, the gap in r²SCAN+rVV10 usually opens at the 4f levels, and one of this size was typically a third of HSE06's in our tests."], "on_the_method": {"known_error": "On compounds with a large volume per atom in our tests, it missed measured formation enthalpies by 0.06 eV per atom and volumes by 1.7% on average. Its competing phases and elements may have used any of our builds. Put on one zero, their energies agreed within 0.13 meV per atom in nine of ten, but about one magnetic run in fifty ended in another state."}}, "run_times": {"relaxation_and_ground_state": ["The learned potential PET-MAD, first guess at the structure, which DFT may not use (8 atoms): 13 s on 4 vCPUs (Intel Xeon).", "Our DFT code, r²SCAN+rVV10 single point, 6 runs (8 atoms, spin-polarised): from 37 s (48 k-points, light settings) to 2.5 min (48 k-points) on 4 vCPUs (Intel Xeon), summing to 6.3 min.", "Our DFT code, r²SCAN+rVV10 single point, 8 runs (spin-polarised): from 12 s (16 atoms, 24 k-points, light settings) to 55 s (16 atoms, 36 k-points, light settings) on 16 vCPUs, summing to 4.0 min.", "Our DFT code, r²SCAN+rVV10 relaxation, 4 runs (spin-polarised): from 53 s (8 atoms, 168 k-points, 2 steps) to 2.0 min (8 atoms, 80 k-points, 7 steps) on 16 vCPUs, summing to 5.9 min.", "Our DFT code, r²SCAN+rVV10 single point (8 atoms, 54 k-points, light settings): 12 s on 4 vCPUs (Intel Xeon).", "Our DFT code, r²SCAN+rVV10 single point with band energies, 2 runs (8 atoms, 200 k-points, spin-polarised): 29 s (bands at 183 k-points) and 53 s (bands at 37 k-points) on 16 vCPUs.", "Our DFT code, r²SCAN+rVV10 single point with band energies (8 atoms, 54 k-points, bands at 19 k-points, spin-polarised): 82 s on 4 vCPUs (Intel Xeon).", "Our DFT code, r²SCAN+rVV10+SOC single point with band energies (8 atoms, 54 k-points, bands at 19 k-points): 3.1 min on 16 vCPUs (Intel Xeon).", "Together these used 4.4 vCPU-hours."]}}